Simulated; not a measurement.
{"formula": "CaTiTa(PO4)3", "space_group": "R3c", "property": "band gap", "method": {"name": "HSE06, without phonons or spin–orbit coupling", "program": "dft", "known_error": "In our tests on 44 magnetic insulators of 3d metals, HSE06 missed the measured gap, mostly an edge of absorption, by 0.7 eV on average, and was usually too wide."}, "notes": ["Whether the gap is direct is judged in the zone of the magnetic cell, which is twice as large as the crystal's primitive cell and folds its bands.", "Spin–orbit coupling, which is left out, may change this gap.", "An atomic sphere holds only a third to three quarters of a 4d or 5d ion's spin.", "The remaining notes are on the crystal's structure and ground state.", "The magnetic orders were compared without spin–orbit coupling, which is strong on Ta, and can change which is lowest.", "r²SCAN+U can choose the wrong magnetic order, or give one to a crystal that really has none."], "caution": "Some of these results are doubtful; see the notes after them.", "values": {"band_gap_eV": 2.04, "gap_type": "direct", "least_direct_gap_eV": 2.04, "band_gap_with_spin_orbit_eV": null, "sizes_of_the_largest_moments_within_atomic_spheres_μB": {"Ti": 0.7, "Ta": 0.4}}, "structure": {"cell": {"a": 8.803, "c": 21.59}, "sites": [["Ca", "6a", 0, 0, -0.0009], ["Ti", "6a", 0, 0, 0.1435], ["Ta", "6a", 0, 0, 0.3521], ["P", "18b", 0.0026, 0.2937, 0.2467], ["O", "18b", 0.0072, 0.1993, 0.189], ["O", "18b", 0.0212, 0.1901, 0.9145], ["O", "18b", 0.14, 0.4645, 0.9734], ["O", "18b", 0.1642, 0.4774, 0.247]], "relaxed_in": "r²SCAN+U (U = 1.4 eV on Ti)", "starting_structure": "a calculated one from the Materials Project"}, "ground_state": {"method": "r²SCAN+U", "program": "dft", "energy_above_hull_meV_per_atom": 65, "band_gap_eV": 0.87, "band_gap_with_spin_orbit_eV": 0.79, "magnetic_order": "antiferromagnetic"}, "notes_on_the_results": {"notes": ["HSE06 can hold up moments and open a false gap in a compound of a 4d or 5d metal that is really a metal, as many ruthenates and molybdates are.", "HSE06 with spin–orbit coupling isn't set up here for magnets. The change that the coupling makes in r²SCAN+U would leave a gap of 1.96 eV, but what it does to this partly filled shell there needn't hold in HSE06."]}, "run_times": {"this_property": ["HSE06 single point with band energies (72 atoms, 4 k-points, bands at 7 k-points, spin-polarised): 3.2 min on 32 vCPUs (AMD EPYC)."]}}